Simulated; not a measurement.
{"formula": "Li2AuTl", "space_group": "F-43m", "property": "Bader charges", "method": {"name": "r²SCAN, with Bader's analysis of the density", "program": "our DFT code", "known_error": "In our tests on over 100 crystals, our DFT code's and VASP's mean charges of an element differed by 0.01 e in the median, and by about 0.3 e at most, in perchlorates, where our DFT code's match a calculation with all the electrons."}, "notes": ["A Bader charge is not an oxidation state: in a salt it's usually smaller, and in an alloy it also counts how the atoms share the space.", "Our own script averages the atoms' charges, and gives any maximum of the density on a bond between two like atoms of a non-metal or metalloid to those atoms.", "Electrons between the atoms, as in an electride, count as an atom's unless the density has a maximum there.", "The values leave out spin–orbit coupling.", "The remaining notes are on the crystal's structure and ground state.", "A real form can lie above another if it is made at high pressure or temperature. DFT can also misrank two forms, as r²SCAN puts rutile above anatase, and hcp Co above bcc."], "caution": "The crystal's structure or ground state is in some doubt; see the notes after the results.", "structure": {"cell": {"a": 6.584}, "sites": [["Li", "4a", 0, 0, 0], ["Li", "4c", 0.25, 0.25, 0.25], ["Au", "4b", 0.5, 0.5, 0.5], ["Tl", "4d", 0.75, 0.75, 0.75]], "relaxed_in": "r²SCAN", "starting_structure": "a measured one from the Crystallography Open Database"}, "values": {"mean_charges_e": {"Li": 0.87, "Au": -1.3, "Tl": -0.44}, "mean_basin_volumes_Å3": {"Li": 3.9, "Au": 33.3, "Tl": 30.3}}, "ground_state": {"method": "r²SCAN", "program": "our DFT code", "energy_above_hull_meV_per_atom": 6, "magnetic_order": "none"}, "notes_on_the_results": {"notes": ["The remaining notes are on the crystal's structure and ground state.", "Another structure of this formula, one from the Materials Project in space group Fm-3m, lies 6 meV per atom below the crystal."]}, "run_times": {"this_property": ["Our DFT code, r²SCAN single point with Bader charges (4 atoms, 14×14×14 k-mesh): 9 s on 4 vCPUs (AMD EPYC)."]}}